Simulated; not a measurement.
{"formula": "Zr5ZnAs3", "space_group": "P6_3/mcm", "property": "electric field gradients and quadrupole couplings", "method": {"name": "r²SCAN", "program": "dft", "known_error": "In our tests on 74 crystals, 83 quadrupole couplings of various elements lay typically 10% from the measured ones, and within 25% four times in five, though small ones can be far off."}, "notes": ["The gradients are for atoms at rest. Vzz is the tensor's principal value of largest size. A coupling is the size of eQVzz/h, for the isotope's tabulated quadrupole moment Q (Stone, IAEA, INDC(NDS)-0833, 2021). A site's number counts its element's sites in the structure's order."], "caution": "Some of these results are doubtful; see the notes after them.", "structure": {"cell": {"a": 8.248, "c": 5.643}, "sites": [["Zr", "4d", "1/3", "2/3", 0], ["Zr", "6g", 0.2758, 0, 0.25], ["Zn", "2b", 0, 0, 0], ["As", "6g", 0.6177, 0, 0.25]], "relaxed_in": "r²SCAN", "starting_structure": "a guess, made by putting other elements into another crystal's structure, and relaxing or resizing it with learned potentials"}, "values": {"sites": {"Zr1": {"Vzz_1e21_V_per_m2": 0.86, "asymmetry": 0.0, "isotope": "91Zr", "quadrupole_coupling_size_MHz": 3.67, "highest_NQR_line_MHz": 1.1}, "Zr2": {"Vzz_1e21_V_per_m2": 3.25, "asymmetry": 0.75, "isotope": "91Zr", "quadrupole_coupling_size_MHz": 13.8, "highest_NQR_line_MHz": 3.82}, "Zn": {"Vzz_1e21_V_per_m2": -1.29, "asymmetry": 0.0, "isotope": "67Zn", "quadrupole_coupling_size_MHz": 3.81, "highest_NQR_line_MHz": 1.14}, "As": {"Vzz_1e21_V_per_m2": 1.83, "asymmetry": 0.6, "Vzz_axis": "along c", "isotope": "75As", "quadrupole_coupling_size_MHz": 13.8, "highest_NQR_line_MHz": 7.3}}}, "ground_state": {"method": "r²SCAN", "program": "dft", "energy_above_hull_meV_per_atom": 83, "magnetic_order": "none"}, "notes_on_the_results": {"notes": ["By Löwdin's projections, As's p orbital along the axis of Vzz holds 1.26 electrons, and the two across it 1.27 each on average. These counts move charge from anions to cations, so they compare only between sites with like neighbours, and to about 0.03 electron. In our tests an imbalance of under 0.2 electron followed the gradient poorly.", "At Zr1, Zr2 and Zn, a coarser mesh of k-points may change the gradient by up to a quarter, or by 0.04 × 10²¹ V/m² where it is small."]}, "run_times": {"this_property": ["r²SCAN single point with electric field gradients (18 atoms, 704 k-points): 28 s on 16 vCPUs (Intel Xeon).", "r²SCAN single point with electric field gradients (18 atoms, 324 k-points): 53 s on 4 vCPUs (Intel Xeon).", "r²SCAN single point (18 atoms, 324 k-points): 78 s on 4 vCPUs (Intel Xeon).", "Together these used 16 vCPU-minutes."]}}